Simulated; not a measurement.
{"formula": "Li3BiO(OH)4·2H2O", "space_group": "P-1", "property": "effective masses", "method": {"name": "r²SCAN+rVV10 without spin–orbit coupling or phonons, as the bare bands' conductivity masses, averaged over each edge's carriers at 300 K", "program": "The DFT code and BoltzTraP2 26.3.1"}, "notes": ["A carrier's mass is the harmonic mean over directions.", "The distance to the next band is the least at one k-point, among the states within 0.1 eV of the edge.", "Spin–orbit coupling on its heavy atoms can change the masses markedly.", "Coordinates of k are in the reciprocal axes of the conventional cell.", "The remaining notes are on the crystal's structure and ground state.", "Without spin–orbit coupling, a wide gap in r²SCAN+rVV10 of an oxide of Bi is typically within about 10% of the measured edge of absorption.", "With spin–orbit coupling a gap in r²SCAN+rVV10 is usually too narrow, so it needn't be nearer the real one than the gap without."], "caution": "Some of these results are doubtful; see the notes after them.", "values": {"electron_mass_mₑ": 1.7, "electron_masses_by_direction_mₑ": {"at 17° from the normal to the ab plane": 0.83, "at 15° from a": 2.0, "at 5° from the normal to the ac plane": 9.7}, "electron_mass_within_layers_mₑ": 3.0, "electron_density_of_states_mass_mₑ": 3.7, "effective_density_of_conduction_states_at_300_K_per_cm3": 1.8e+20, "conduction_bottom_at": "near k = (0.04, 0.29, 0.41)", "distance_to_the_next_conduction_band_eV": 0.51, "hole_mass_mₑ": 5.4, "hole_masses_by_direction_mₑ": {"at 9° from the normal to the bc plane": 2.7, "at 9° from b": 6.5, "normal to the ab plane": 36}, "hole_mass_within_layers_mₑ": 3.8, "hole_density_of_states_mass_mₑ": 11, "effective_density_of_valence_states_at_300_K_per_cm3": 8.6e+20, "valence_top_at": "near k = (−0.36, 0.26, 0.02)", "distance_to_the_next_valence_band_eV": 0.03}, "structure": {"cell": {"a": 6.268, "b": 6.856, "c": 7.814, "alpha": 88.69, "beta": 92.2, "gamma": 65.59}, "sites": [["Li", "2i", 0.0185, 0.155, 0.3825], ["Li", "2i", 0.1956, 0.3781, 0.5997], ["Li", "2i", 0.3321, 0.6294, 0.3765], ["Bi", "2i", 0.4661, 0.8855, 0.6862], ["O", "2i", 0.0812, 0.1237, 0.6315], ["O", "2i", 0.0967, 0.1213, 0.1216], ["O", "2i", 0.164, 0.3977, 0.3579], ["O", "2i", 0.2526, 0.6941, 0.1031], ["O", "2i", 0.2484, 0.3768, 0.9203], ["O", "2i", 0.3203, 0.6177, 0.6425], ["O", "2i", 0.4464, 0.8562, 0.4196], ["H", "2i", -0.0033, 0.8304, 0.2625], ["H", "2i", 0.0491, 0.8139, 0.9564], ["H", "2i", 0.1598, 0.963, 0.1125], ["H", "2i", 0.0986, 0.4445, 0.2427], ["H", "2i", 0.2089, 0.2757, -0.0117], ["H", "2i", 0.2445, 0.4923, -0.0002], ["H", "2i", 0.3189, 0.5627, 0.757], ["H", "2i", 0.4076, 0.6875, 0.0839]], "relaxed_in": "r²SCAN+rVV10", "starting_structure": "a calculated one from the Alexandria database"}, "ground_state": {"method": "r²SCAN+rVV10", "program": "dft", "energy_above_hull_meV_per_atom": 22, "magnetic_order": "none"}, "notes_on_the_results": {"notes": ["HSE06 puts the valence top at zone-boundary point k = (0.5, 0.5, 0), so the holes' masses may differ from these.", "The remaining notes are on the crystal's structure and ground state.", "The crystal's relaxation moved far from the starting structure."], "on_the_method": {"known_error": "We have no test on bands as narrow as its holes', whose masses depend strongly on the functional, and whose real carriers often hop as small polarons."}}, "run_times": {"this_property": ["r²SCAN+rVV10 single point with band energies, 6 runs (38 atoms, 48 k-points): from 13 s (bands at 2 k-points) to 44 s (bands at 320 k-points) on 16 vCPUs (Intel Xeon), summing to 2.9 min.", "BoltzTraP2, band interpolation and Boltzmann transport (38 atoms, 4 bands, 603 irreducible k-points): 11 s on 4 vCPUs (AMD EPYC).", "Together these used 47 vCPU-minutes."]}}